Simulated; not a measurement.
{"formula": "MnFeP", "space_group": "P-62m", "property": "magnetic ground state among collinear orders", "method": {"name": "r²SCAN", "program": "dft", "known_error": "On metals of V to Ni other than oxides and halides in our tests, it told rightly whether a magnet has a net moment or is an antiferromagnet in 82 of 96, made strong magnets' net moments 14% too large on average, and gave moments to 13 of 22 that have no magnetic order. Its competing phases and elements may have used any of our builds. Put on one zero, their energies agreed within 0.13 meV per atom in nine of ten, but about one magnetic run in fifty ended in another state."}, "notes": ["The moments are spins alone, and a site's is that within a sphere whose radius is about 0.4 of its atom's shortest bond.", "A label such as P1 counts that element's sites, in the structure's order.", "The polarisation is averaged over about 0.1 eV.", "Moments that are too large can reverse the polarisation's sign, as they do in iron.", "In our tests r²SCAN made most magnetic metals' net moments too large, a few by over half. A weak moment can be several times too large, and even a large one may not be real.", "r²SCAN's large moments on Mn made several metals' volumes over 5% too large in our tests."], "caution": "Some of these results are doubtful; see the notes after them.", "structure": {"cell": {"a": 6.101, "c": 3.209}, "sites": [["Mn", "3f", 0.4017, 0, 0], ["Fe", "3g", 0.742, 0, 0.5], ["P", "1a", 0, 0, 0], ["P", "2d", "1/3", "2/3", 0.5]], "relaxed_in": "r²SCAN", "starting_structure": "a calculated one from the Open Quantum Materials Database"}, "values": {"magnetic_order": "ferromagnetic", "kind_of_order_is_decided_in_this_method": true, "net_moment_μB_per_formula_unit": 4.51, "magnetisation_T": 1.53, "site_moments_μB": {"Mn": 3.14, "Fe": 1.51, "P1": -0.07, "P2": -0.13}, "spin_polarisation_at_fermi_level_percent": 18, "list_of_orders": [{"order": "parallel spins", "energy_meV_per_magnetic_atom": 0}, {"order": "spins opposed in 2/3 of the Fe–Mn pairs at 2.62 Å, none at 2.68 Å and 4/9 of the Mn–Mn pairs at 3.22 Å", "energy_meV_per_magnetic_atom": 121}, {"order": "spins opposed in none of the Fe–Mn pairs at 2.62 Å, 2/3 at 2.68 Å and 4/9 of the Mn–Mn pairs at 3.22 Å", "energy_meV_per_magnetic_atom": 157}, {"order": "spins opposed in all of the Fe–Mn pairs at 2.62 Å, 1/3 at 2.68 Å and 4/9 of the Mn–Mn pairs at 3.22 Å", "energy_meV_per_magnetic_atom": 194}, {"order": "Fe opposed to Mn (spins opposed in all of the Fe–Mn pairs at 2.62 Å, all at 2.68 Å and none of the Mn–Mn pairs at 3.22 Å)", "energy_meV_per_magnetic_atom": 227}]}, "measured": ["Measured on MnFeP (Pnma): ordered moment 2.6 μB (for Mn).", "Measured on MnFeP (Pnma): ordered moment 0.5 μB (for Fe)."], "ground_state": {"method": "r²SCAN", "program": "dft", "energy_above_hull_meV_per_atom": 0}, "notes_on_the_results": {"notes": ["By their coarse meshes of k-points, the list's energies can be several meV off.", "This is the lowest state found from 14 collinear starts. The list's distances and energies, per Mn or Fe atom, are from rougher runs with fewer k-points, on the structure relaxed from parallel spins. With the two compared states relaxed and with the full k-points, the best other state lies 88 meV per Mn or Fe atom higher. The list leaves out further states, from +185 up.", "The best other state, which lay at +121 meV per Mn or Fe atom in the rougher runs, has relaxed into a structure that differs from the ground state's by a strain of up to 7.3% and shifts of up to 0.06 Å. A start with parallel spins that is relaxed from there reaches no clearly lower form."]}}